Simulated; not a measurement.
{"formula": "Pb2InI5", "space_group": "I4/mcm", "property": "dielectric response", "method": {"name": "r²SCAN perturbation theory for the field, and r²SCAN+rVV10 finite displacements for the vibrations, at 0 K", "program": "dft", "known_error": "In our tests of r²SCAN on salts of Pb or Bi, without spin–orbit coupling, no electronic permittivity under 10 was compared with a measurement."}, "notes": ["The indices and the reflectance, at normal incidence, hold well below the gap and above the vibrations, and the polarisability is by Clausius and Mossotti's relation. A single permittivity is a mean over directions, and the single index and the reflectance follow from the mean electronic permittivity. The principal indices are listed lowest first, and the birefringence is their spread.", "Tensors have x along a and y in the plane of a and b, and a Born tensor is that of the atom at its site's listed position, with a row for each direction of the field. An element's sites are numbered in the structure's order.", "The listed frequencies are harmonic, at Γ and transverse, with each degenerate set given once. Stability away from Γ wasn't calculated.", "The remaining notes are on the crystal's structure and ground state.", "Without spin–orbit coupling, the gap in r²SCAN+rVV10 of a halide of Tl or Pb is typically about 10% too narrow.", "With spin–orbit coupling a gap in r²SCAN+rVV10 is usually too narrow, so it needn't be nearer the real one than the gap without."], "caution": "Some of these results are doubtful; see the notes after them.", "values": {"static_permittivity": null, "electronic_permittivity": 7.4, "ionic_permittivity": null, "refractive_index": 2.72, "principal_refractive_indices": [2.604, 2.776, 2.776], "birefringence": 0.172, "reflectance_below_the_gap": 0.214, "electronic_polarisability_Å3_per_formula_unit": 48.1, "static_permittivity_tensor": null, "electronic_permittivity_tensor": [[7.71, 0, 0], [0, 7.71, 0], [0, 0, 6.78]], "born_charges_e": [{"site": "Pb", "mean": 3.98, "tensor": [[4.49, -0.15, 0], [-0.15, 4.49, 0], [0, 0, 2.95]]}, {"site": "In", "mean": 2.57, "tensor": [[2.41, 0, 0], [0, 2.41, 0], [0, 0, 2.88]]}, {"site": "I1", "mean": -2.49, "tensor": [[-3.05, 0.1, 0], [-0.1, -3.05, 0], [0, 0, -1.37]]}, {"site": "I2", "mean": -2.01, "tensor": [[-2.09, 0.03, -0.05], [0.03, -2.09, -0.05], [0.07, 0.07, -1.85]]}], "infrared_active_frequencies_cm-1": [10, 15, 27, 40, 53, 56, 66, 77, 93, 107, 107], "permittivity_that_each_adds": null, "other_optical_frequencies_cm-1": [17, 23, 26, 26, 39, 41, 50, 52, 52, 56, 57, 60, 60, 63, 72, 78, 82, 82, 91, 97, 105, 114], "highest_polar_longitudinal_frequency_cm-1": 120}, "structure": {"cell": {"a": 8.856, "c": 15.089}, "sites": [["Pb", "8h", 0.1605, 0.6605, 0], ["In", "4a", 0, 0, 0.25], ["I", "4c", 0, 0, 0], ["I", "16l", 0.1565, 0.6565, 0.3575]], "relaxed_in": "r²SCAN+rVV10", "starting_structure": "a calculated one from the Materials Project"}, "ground_state": {"method": "r²SCAN+rVV10", "program": "dft", "energy_above_hull_meV_per_atom": 16, "magnetic_order": "none"}, "notes_on_the_results": {"notes": ["The static permittivity is too unsure to count as a result. A polar vibration, at 10 cm⁻¹, is too near zero to tell whether the crystal would distort, since for such a vibration a real frequency under 20 cm⁻¹ can't be told from an imaginary one. As calculated, the static permittivity would be 514 in the plane of a and b and 144 along c, with a mean of 391. The polar vibrations' mean frequency, weighted by what each adds and taken over inverse squares, is only roughly 11 cm⁻¹.", "The lowest optical vibration's kinetic energy is 54% In, 34% I and 12% Pb, and the highest one's 65% I and 35% Pb.", "The structure's symmetry forbids piezoelectricity."]}, "run_times": {"this_property": ["r²SCAN+rVV10 finite-difference Γ-point phonons with their ground state (16 atoms, 3×3×3 k-mesh): 64 s on 16 vCPUs (AMD EPYC).", "r²SCAN DFPT permittivity and Born charges with their ground state (16 atoms, 3×3×3 k-mesh, further k-points of its own for the field's response): 44 s on 16 vCPUs (AMD EPYC).", "Together these used 29 vCPU-minutes."]}}